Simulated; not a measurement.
{"formula": "YAu2InGa", "space_group": "P4/nmm", "property": "Mössbauer parameters", "of": {"nucleus": "197Au"}, "method": {"name": "r²SCAN", "program": "dft", "known_error": "Those of linear gold(I) were 11 to 38% too small, and those of square-planar gold(III) up to 1.9 mm/s off, most of all where the measured one is near zero."}, "notes": ["Spin–orbit coupling is left out, which can move the gradients at and beside Au and In. In our tests it moved some heavy elements' by next to nothing, and Bi's in Bi₂Se₃ by over half.", "The line was fitted to shifts from −1.47 to +2.45 mm/s, so one outside that range may be further off."], "caution": "Some of these results are doubtful; see the notes after them.", "values": {"sites": {"Au1": {"isomer_shift_mm_per_s": null, "quadrupole_splitting_mm_per_s": -0.65, "Vzz_1e21_V_per_m2": -6.11, "asymmetry": 0, "Vzz_axis": "along c"}, "Au2": {"isomer_shift_mm_per_s": null, "quadrupole_splitting_mm_per_s": -0.58, "Vzz_1e21_V_per_m2": -5.45, "asymmetry": 0, "Vzz_axis": "along c (towards a neighbouring Ga)"}}}, "structure": {"origin_choice": 2, "cell": {"a": 4.331, "c": 11.24}, "sites": [["Y", "2c", 0.25, 0.25, 0.2288], ["Au", "2a", 0.75, 0.25, 0], ["Au", "2c", 0.25, 0.25, 0.6574], ["In", "2b", 0.75, 0.25, 0.5], ["Ga", "2c", 0.25, 0.25, 0.8747]], "relaxed_in": "r²SCAN", "starting_structure": "a calculated one from the Open Quantum Materials Database"}, "ground_state": {"method": "r²SCAN", "program": "dft", "energy_above_hull_meV_per_atom": 36, "magnetic_order": "none"}, "notes_on_the_results": {"notes": ["The parameters are for atoms at rest. Velocities are for the γ ray of 77.3 keV. The splitting has the sign of eQVzz, for the ground level's tabulated quadrupole moment Q of +547 mb (Stone, IAEA, INDC(NDS)-0833, 2021). A site's number counts its element's sites in the structure's order.", "At Au1 the isomer shift comes out as +2.98 mm/s.", "At Au2 the isomer shift comes out as +4.12 mm/s.", "At Au2, a coarser mesh of k-points changes the quadrupole splitting by 0.04 mm/s.", "By Löwdin's projections in the DFT code, Au1's d orbitals hold 9.59 electrons, and dxy + dx²−y² − (dxz + dyz)/2 − dz² is +0.02, with z along the axis of Vzz; Au2's d orbitals hold 9.60 electrons, and dxy + dx²−y² − (dxz + dyz)/2 − dz² is +0.03, with z along the axis of Vzz. These counts move charge from anions to cations, so they compare only between sites with like neighbours, and to about 0.03 electron. A positive imbalance makes Vzz more positive, but uneven p orbitals, which aren't counted, often outweigh it.", "The isomer shift is against a source in Pt, from the density at the nucleus by a straight line that is fitted to the measured shifts of 12 sites. It misses those by nearly a fifth of their range, so the shift isn't given as a value."]}, "run_times": {"this_property": ["r²SCAN single point with electric field gradients (10 atoms, 1,960 k-points): 2.4 min on 4 vCPUs (Intel Xeon).", "r²SCAN single point with electric field gradients on a coarser k-mesh as a check (10 atoms, 968 k-points): 92 s on 4 vCPUs (Intel Xeon).", "r²SCAN single point (10 atoms, 384 k-points): 24 s on 4 vCPUs (AMD EPYC).", "Together these used 17 vCPU-minutes."]}}